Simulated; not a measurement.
{"material": "amorphous B₅₃Si₄₇ at 2.179 g/cm³", "family": "covalent amorphous films", "design": {"base": "Si", "second": "B", "second_percent": 53, "third": null, "third_percent": 0, "fourth": null, "fourth_percent": 0, "packing": 92}, "nominal_atomic_percent": {"B": 53.0, "Si": 47.0}, "method": "One cell of this glass, which learned potentials quenched from the melt and DFT then relaxed. One cell's values scatter about the glass's. Springs hindered gas molecules from forming while it was hot, and where there is Si they also hinder any O from bonding to C or H. The density is an input. So fast a quench leaves far more dangling bonds than a real film has, and the composition may really crystallise or unmix. VASP then calculated the cells in r²SCAN+rVV10 at one k-point, without spin. A cell counts as relaxed if no force is over 0.15 eV/Å. A learned potential proposes how the ions follow a strain or a field, and directions in which it slides are pinned. That can leave one cell's modulus a fifth too high. The moduli are Voigt's averages, an upper bound. Neighbours are counted within 0.4 Å of the sum of their covalent radii but not across four-membered rings, and their means are over the atoms other than hydrogen. The mean bond length averages each kind of bond's median, and leaves out bonds to hydrogen. The formation energy is from the elements' crystals and molecules, whose runs had their own cutoff and k-meshes, with no correction. The electrons' responses are plain r²SCAN's. The spectrum is of independent electrons on a finer mesh, with the empty bands raised by HSE06's shift. The index is at 633 nm, from ε∞ in a finite field, with that spectrum's dispersion. A defect's absorption can pull a cell's index below √ε∞.", "check_against_measurements": {"summary": "Against measurements on deposited films, at their measured densities, this method's mean error, and its root-mean-square error in a change, were: Young's modulus 15% high and 31% (9 cases, and 4 with no value); index 31% high and 76% (10 cases, and 7 with no value); dielectric constant κ 4% low and 23% (13 cases, and 1 with no value). Over amorphous materials of all sorts, they were 1% high and 2% for 50 bond lengths, and 1% high and 13% for 53 coordination numbers. The index did no better than predicting no change. No formation energy or thermal conductivity was compared.", "properties": {"Young's modulus": {"bar": "missed, with an error in a change of 31%, against a bar of 22% and 143% for predicting no change", "least_change_taken_as_resolved": "37%"}, "dielectric constant κ": {"bar": "missed, with an error in a change of 23%, against a bar of 15% and 40% for predicting no change", "least_change_taken_as_resolved": "27%"}, "mean bond length": {"bar": "missed, with an error in a change of 2.7% among films, against a bar of 2% and 22% for predicting no change", "least_change_taken_as_resolved": "4%"}, "mean coordination number": {"bar": "missed, with an error in a change of 13% (15% among films), against a bar of 10% and 69% for predicting no change", "least_change_taken_as_resolved": "17%"}}, "failed": {"refractive index": "an error in a change of 76%, against a bar of 3.5% and 18% for predicting no change"}}, "atoms_in_the_cell": {"B": 52, "Si": 46}, "density_g_per_cm3": 2.179, "youngs_modulus_gpa": 139.618, "mean_coordination": 4.98, "mean_bond_length_angstrom": 2.021, "formation_energy_ev_per_atom": 0.262, "pressure_gpa": -4.404, "bulk_modulus_gpa": 78.221, "shear_modulus_gpa": 58.053, "hse06_gap_between_levels_at_gamma_ev": 0.683, "failures": ["It gave no response to a field. Its ε∞ was very uneven or far too large, as a level in the gap can make it, and is left out."], "structure_from_the_learned_potential": {"cubic_cell_side_angstrom": 11.221, "positions_angstrom": {"B": [[6.528, 8.977, 4.75], [4.644, 7.153, 5.838], [1.028, 3.505, 5.796], [1.351, 10.603, 1.649], [0.047, 0.061, 0.695], [1.85, 1.689, 7.92], [2.348, 2.046, 1.285], [1.872, 7.139, 5.063], [10.283, 10.035, 5.589], [8.989, 8.704, 3.075], [3.329, 6.124, 5.308], [5.709, 0.452, 3.42], [7.828, 7.994, 4.144], [0.415, 0.183, 10.205], [6.991, 9.802, 6.312], [7.571, 10.278, 0.071], [2.651, 0.445, 2.012], [2.97, 7.43, 6.443], [2.913, 1.997, 10.758], [3.824, 2.723, 4.977], [4.632, 6.687, 4.118], [0.921, 1.079, 1.905], [2.766, 1.377, 4.996], [7.587, 8.163, 5.961], [1.898, 1.034, 9.519], [1.048, 9.94, 0.065], [1.924, 10.505, 9.896], [3.688, 0.954, 0.707], [8.288, 0.591, 10.767], [3.383, 0.326, 10.25], [2.887, 10.38, 0.538], [7.197, 1.811, 0.078], [2.191, 3.053, 4.392], [9.067, 10.428, 2.895], [2.265, 8.33, 3.83], [3.559, 9.38, 4.403], [4.015, 8.838, 6.041], [8.137, 11.211, 4.0], [10.359, 9.604, 3.803], [1.712, 0.786, 6.381], [6.617, 0.285, 10.659], [2.943, 6.753, 3.739], [1.803, 3.397, 7.419], [0.593, 2.103, 6.8], [7.501, 9.63, 3.341], [8.789, 9.326, 6.727], [1.073, 1.878, 5.109], [4.982, 8.379, 4.613], [3.914, 8.088, 3.161], [6.74, 10.709, 4.582], [2.303, 8.821, 5.555], [9.851, 11.213, 4.248]], "Si": [[0.792, 5.467, 1.438], [4.322, 8.873, 1.256], [6.063, 5.409, 3.381], [11.013, 1.495, 3.645], [0.247, 4.317, 10.628], [2.432, 3.764, 2.425], [5.671, 7.404, 10.961], [4.779, 3.973, 2.028], [9.496, 3.383, 3.98], [7.208, 3.751, 4.687], [10.501, 4.486, 5.815], [7.343, 3.681, 10.724], [10.239, 5.441, 3.088], [0.411, 7.904, 0.888], [1.096, 9.1, 8.593], [2.57, 7.13, 8.383], [5.386, 2.621, 8.362], [9.296, 7.779, 1.175], [9.848, 1.717, 7.457], [6.261, 10.121, 1.733], [8.113, 6.505, 2.802], [0.994, 10.097, 6.41], [3.835, 3.654, 9.887], [0.79, 2.032, 11.14], [8.66, 0.102, 6.035], [3.587, 2.103, 6.937], [2.956, 4.272, 5.87], [9.764, 0.289, 9.341], [6.813, 4.257, 7.015], [4.956, 7.681, 8.765], [5.289, 9.737, 7.515], [9.608, 8.152, 5.153], [5.476, 2.43, 3.868], [6.262, 6.71, 6.965], [5.626, 1.388, 1.378], [11.177, 6.515, 5.021], [9.311, 11.082, 1.062], [7.955, 8.439, 10.59], [0.795, 9.115, 2.828], [3.64, 0.038, 3.754], [5.418, 4.937, 11.169], [5.177, 0.28, 9.223], [9.57, 9.218, 8.66], [1.97, 4.795, 8.952], [9.272, 4.61, 9.84], [9.042, 3.931, 7.641]]}}, "structure_relaxed_by_dft": {"cubic_cell_side_angstrom": 11.221, "positions_angstrom": {"B": [[6.535, 8.928, 4.763], [4.637, 7.133, 5.854], [1.008, 3.528, 5.796], [1.36, 10.618, 1.667], [0.059, 0.045, 0.699], [1.831, 1.686, 7.912], [2.345, 2.071, 1.279], [1.843, 7.146, 5.074], [10.313, 10.031, 5.61], [9.007, 8.659, 3.131], [3.306, 6.125, 5.315], [5.706, 0.459, 3.42], [7.851, 7.93, 4.173], [0.442, 0.212, 10.2], [6.946, 9.75, 6.324], [7.511, 10.288, 0.05], [2.673, 0.461, 2.014], [2.943, 7.412, 6.454], [2.958, 2.009, 10.731], [3.784, 2.754, 4.911], [4.639, 6.692, 4.131], [0.918, 1.083, 1.9], [2.776, 1.392, 4.975], [7.553, 8.118, 6.011], [1.918, 1.043, 9.504], [1.082, 9.968, 0.065], [1.934, 10.497, 9.89], [3.696, 0.975, 0.699], [8.333, 0.565, 10.808], [3.398, 0.341, 10.227], [2.899, 10.411, 0.518], [7.276, 1.832, 0.079], [2.113, 3.104, 4.373], [9.094, 10.366, 2.92], [2.254, 8.353, 3.834], [3.553, 9.392, 4.416], [3.996, 8.818, 6.049], [8.153, 11.162, 4.055], [10.385, 9.597, 3.824], [1.687, 0.78, 6.368], [6.628, 0.369, 10.656], [2.952, 6.811, 3.783], [1.812, 3.393, 7.418], [0.569, 2.108, 6.773], [7.482, 9.576, 3.353], [8.781, 9.305, 6.774], [1.061, 1.874, 5.105], [4.976, 8.372, 4.625], [3.913, 8.11, 3.168], [6.72, 10.676, 4.595], [2.287, 8.821, 5.559], [9.86, 11.204, 4.247]], "Si": [[0.749, 5.449, 1.346], [4.311, 8.862, 1.248], [6.046, 5.436, 3.336], [10.996, 1.505, 3.635], [0.179, 4.283, 10.567], [2.393, 3.812, 2.4], [5.667, 7.366, 10.98], [4.748, 4.016, 2.001], [9.541, 3.428, 4.002], [7.229, 3.771, 4.644], [10.475, 4.502, 5.915], [7.479, 3.704, 10.748], [10.252, 5.451, 3.028], [0.45, 7.907, 0.844], [1.094, 9.071, 8.602], [2.565, 7.117, 8.41], [5.334, 2.562, 8.238], [9.358, 7.923, 1.163], [9.835, 1.729, 7.485], [6.239, 10.102, 1.781], [8.108, 6.494, 2.795], [0.988, 10.092, 6.433], [3.879, 3.645, 9.837], [0.81, 2.038, 11.118], [8.697, 0.084, 6.083], [3.53, 2.09, 6.869], [2.916, 4.284, 5.854], [9.801, 0.255, 9.351], [6.835, 4.216, 6.983], [4.945, 7.652, 8.793], [5.26, 9.709, 7.537], [9.612, 8.157, 5.185], [5.478, 2.472, 3.799], [6.25, 6.658, 7.005], [5.638, 1.406, 1.363], [11.145, 6.491, 5.004], [9.348, 10.84, 1.05], [7.902, 8.408, 10.62], [0.797, 9.108, 2.808], [3.657, 0.047, 3.75], [5.454, 4.896, 11.133], [5.181, 0.298, 9.188], [9.617, 9.167, 8.697], [1.977, 4.779, 8.944], [9.251, 5.005, 9.867], [9.039, 3.946, 7.759]]}}, "run_times": ["melt and quenches on learned NEPs in LAMMPS, and an anneal on PET-MAD-S 1.6, 6 runs (98 to 102 atoms): 4,046 to 7,311 s each on 4 vCPUs (AMD EPYC).", "r²SCAN+rVV10 relaxation in VASP, 6 runs (98 to 102 atoms): 341 to 1,314 s each on 16 vCPUs (AMD EPYC, Intel Xeon).", "r²SCAN response to a field in VASP, 2 runs (98 atoms): 1,388 to 1,403 s each on 16 vCPUs (AMD EPYC).", "r²SCAN+rVV10 force constants in VASP, with no result: 301 s on 16 vCPUs (AMD EPYC).", "r²SCAN+rVV10 elastic constants in VASP, 6 runs (98 to 102 atoms): 463 to 1,203 s each on 16 vCPUs (AMD EPYC, Intel Xeon).", "HSE06 levels in VASP, 4 runs (98 to 102 atoms): 49 to 94 s each on 16 vCPUs (AMD EPYC, Intel Xeon).", "r²SCAN optical spectrum in VASP, 4 runs (98 to 102 atoms): 179 to 328 s each on 16 vCPUs (AMD EPYC, Intel Xeon).", "r²SCAN response to a field in VASP, with no result, 2 runs: 35 to 60 s each on 16 vCPUs (AMD EPYC, Intel Xeon).", "r²SCAN+rVV10 force constants in VASP (98 atoms): 516 s on 16 vCPUs (AMD EPYC)."]}